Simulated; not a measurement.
{"formula": "LaYTe3", "space_group": "Pnma", "property": "spin–orbit splittings at the band edges", "method": {"name": "r²SCAN with spin–orbit coupling", "program": "dft", "known_error": "In our tests on 11 semiconductors with no atom heavier than tellurium, r²SCAN's split-off energies were typically 5% under the measured ones (in Carrier and Wei, arXiv:cond-mat/0403409), while its gaps are usually too narrow, and its spin splittings have had only one test against measurement (Sakano et al., arXiv:1205.3005)."}, "notes": ["The bands, and so the gap, were made self-consistent with spin–orbit coupling, with no atom moved.", "The crystal has an inversion, which with time reversal keeps every level twofold, so no band's spins are split.", "The remaining notes are on the crystal's structure and ground state.", "The ground state's band edges weren't searched for again with spin–orbit coupling, so its gap with that may be too wide. The ground state's two gaps alone don't show whether spin–orbit coupling has inverted the bands.", "With spin–orbit coupling a gap in r²SCAN+rVV10 is usually too narrow, unless the bands are inverted, so it needn't be nearer the real one than the gap without."], "caution": "Some of these results are doubtful; see the notes after them.", "values": {"r²SCAN_gap_without_the_coupling_eV": 0.4, "r²SCAN_gap_with_the_coupling_eV": 0.24, "valence_top_at": "Γ", "conduction_bottom_at": "Γ", "valence_spin_splitting_meV": 0, "valence_spin_splitting_coefficient_α_eV_Å": 0, "conduction_spin_splitting_meV": 0, "conduction_spin_splitting_coefficient_α_eV_Å": 0}, "structure": {"cell": {"a": 8.329, "b": 4.468, "c": 17.346}, "sites": [["La", "4c", 0.1356, 0.25, 0.1998], ["Y", "4c", 0.2711, 0.25, 0.9575], ["Te", "4c", 0.0066, 0.25, 0.3947], ["Te", "4c", 0.1555, 0.25, 0.7848], ["Te", "4c", 0.378, 0.25, 0.5614]], "relaxed_in": "r²SCAN+rVV10", "starting_structure": "a calculated one from the Alexandria database"}, "ground_state": {"method": "r²SCAN+rVV10", "program": "dft", "energy_above_hull_meV_per_atom": 12, "magnetic_order": "none"}, "notes_on_the_results": {"notes": ["In so narrow a gap the coupling may have inverted the bands, which this calculation doesn't check.", "Without the coupling, neither edge is a threefold level that lies clear of the other bands, so no split-off energy is given.", "The remaining notes are on the crystal's structure and ground state.", "Another structure of this formula, one from Alexandria in space group Cmcm, lies 7 meV per atom below the crystal.", "In r²SCAN+rVV10, a gap as narrow as this crystal's is often half the real one, or less."]}, "run_times": {"this_property": ["r²SCAN single point (20 atoms, 16 k-points): 18 s on 4 vCPUs (AMD EPYC).", "r²SCAN single point (20 atoms, 72 k-points): 15 s on 16 vCPUs (AMD EPYC).", "r²SCAN single point with band energies, 2 runs (20 atoms, 36 k-points): 11 s (bands at 15 k-points) and 25 s (bands at 67 k-points) on 16 vCPUs (AMD EPYC).", "r²SCAN single point with band energies (20 atoms, 36 k-points, bands at 7 k-points): 32 s on 4 vCPUs (AMD EPYC).", "r²SCAN+SOC single point with band energies (20 atoms, 24 k-points, with a search for the band edges over many further k-points): 42 s on 16 vCPUs (AMD EPYC).", "Together these used 28 vCPU-minutes."]}}